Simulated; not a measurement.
{"material": "rutile TiO₂ with 2 B for Ti and 1 O vacancy in 8 formula units, in the lowest arrangement found, stress-free", "wanted": "its permittivity, soft modes and gap, as a capacitor's dielectric", "series": ["rutile TiO₂ with 2 M for Ti and 1 O vacancy in 8 formula units, in the lowest arrangement found, stress-free: M changes", "rutile TiO₂ with n times 2 B for Ti and 1 O vacancy, in the lowest arrangement found, stress-free: the share changes"], "method": "Plane-wave PAW DFT in VASP 6.6.1 (a patched build, r10), at 0 K and without spin, in a neutral periodic cell, Ti₆B₂O₁₅. It has a cutoff of 600 eV, mostly the GW potentials, a correction for Pulay stress, and 16 k-points, moved a quarter of a step off Γ. The learned potential PET-MAD relaxed all 16 distinct arrangements of the added and missing atoms. It then searched for distortions from 190 shaken starts, and PBEsol relaxed its lowest 6 minima and went on from the lowest. The arrangements had two searches, of which the second and longer favoured symmetric ones, and replaced the first only if PBEsol put it 3 meV per formula unit lower. Each functional relaxed the atoms and the lattice itself, and went on downhill wherever a vibration at Γ was unstable, alone or with a strain, whose stiffness was taken from the learned potential. So only distortions with this cell's period were tried. Force constants are by central differences: along all 66 directions in PBEsol, and along the soft and polar ones (12 in r²SCAN+rVV10 and 15 in the LDA) in the others, with PBEsol's between the rest. Optical permittivities and Born charges are by perturbation theory, which VASP doesn't have for meta-GGAs. So each permittivity that is labelled r²SCAN+rVV10 has that functional's structure and forces, but PBEsol's optical part and Born charges on that structure. For fields of 1 MV/cm, the atoms are relaxed at fixed strain under the field's forces on their zero-field Born charges, with the symmetry that the field leaves. Gaps are on a finer mesh through Γ. A hybrid's is for the r²SCAN+rVV10 structure, as PBEsol's gap there plus the hybrid's change from it on a coarse mesh. The dielectric-dependent hybrid is PBE0 with its share of exact exchange set to 1 over PBEsol's mean optical permittivity there.", "definitions": "Permittivities are relative and at fixed strain, for one domain with classical ions at 0 K, and have no part from moving walls, hopping defects or carriers. a, b and c are the conventional axes of the ideal rutile structure, as this cell deforms them. Where it shears them, values along a, b and c are along the three perpendicular directions that lie nearest to them. A mean is a third of the trace. A numerical range is for every force constant being 0.1 eV/Å² stiffer or softer, and a permittivity is given as over a value where a direction that carries a dipole is too flat to resolve. The permittivity between two fields is the change in electric displacement over the change in field, each applied to the relaxed cell. An axis's soft mode is the lowest transverse vibration that gives at least a tenth of the ions' permittivity along it, or else the one that gives most. Where several give about a tenth, a slight change in the forces can change which that is. A negative frequency is an imaginary one. A polar distortion is one that allows a polarisation which the ions on their ideal sites wouldn't, and may be only a dopant's off-centring. Shifts are from the nearest ideal sites, less the anions' mean shift. Their polarisation has no part from the electrons, and includes that of the atoms that move around a dopant or vacancy, which isn't ferroelectricity. Space groups hold within 0.012 Å, and coordinations are Hoppe's effective ones. A cell's framework is the bonds of the cations on Ti's sites, up to 1.3 times each one's mean length. The cell counts as its phase while it keeps most of the ideal framework's bonds, gains few others, and keeps roughly its shape, so it may be tilted, distorted, or rebuilt around a dopant.", "known_errors": ["Against measurements, where the first method is judged by marks that were set beforehand. In these checks alone, a cell with any polar distortion counts as having a 1/ε of 0, since none of the measured crystals is ferroelectric.", "1/ε of rutile, anatase, SnO₂ and GeO₂ at room temperature, in r²SCAN+rVV10, PBEsol and the LDA: 7 values are off by a mean 27%, 31% and 21%, or with signs −23%, −31% and −19% (mark 20%). That misses.", "1/ε of rutile, titanates and BaZrO₃ under 50 K, in r²SCAN+rVV10, PBEsol and the LDA: 6 values are off by a mean 32%, 49% and 31%, or with signs −27%, −49% and −2.7% (mark 20%). That misses.", "1/ε between undoped oxides or their axes, in r²SCAN+rVV10, PBEsol and the LDA: 20 changes are off by 23%, 24% and 26% of their mean size (mark 50%); the sign is right in 20, 20 and 20 of 20 (mark 80%). That passes. Scored again afterwards, with each polar cell's own permittivity: 20 changes are off by 24%, 26% and 26% of their mean size; the sign is right in 20, 19 and 20 of 20.", "1/ε with doping or alloying, in rutile, perovskites and MgO, where Al in rutile has only a sign, in r²SCAN+rVV10, PBEsol and the LDA: 7 changes are off by 132%, 122% and 136% of their mean size (mark 50%); the sign is right in 8, 5 and 7 of 10 (mark 80%). That misses. Scored again afterwards, with each polar cell's own permittivity: 7 changes are off by 62%, 72% and 63% of their mean size; the sign is right in 8, 6 and 7 of 10.", "SrTiO₃'s permittivity between ±1 MV/cm at room temperature, from a fit that is probably extrapolated, and which of two directions in rutile a field lowers more, in r²SCAN+rVV10, PBEsol and the LDA: 1 value is off by 39%, 54% and 17%, or with signs 39%, 54% and 17% (mark 30%); the sign is right in 1, 1 and 1 of 1 (mark 100%). That misses.", "Undoped oxides' soft modes at room temperature, in r²SCAN+rVV10, PBEsol and the LDA: 11 values are off by a mean 17%, 27% and 15%, or with signs −14%, −27% and −9% (mark 15%). That misses.", "Undoped oxides' lattice constants at room temperature, in r²SCAN+rVV10, PBEsol and the LDA: 12 values are off by a mean 0.2%, 0.3% and 1.2%, or with signs −0.2%, −0.3% and −1.2% (mark 0.5%). That passes.", "Undoped oxides' optical permittivity, which for the first method is PBEsol's on its structure, in r²SCAN+rVV10, PBEsol and the LDA: 7 values are off by a mean 15%, 16% and 15%, or with signs 15%, 16% and 15% (mark 10%). That misses.", "Undoped oxides' gaps, mostly optical ones, in HSE06, the dielectric-dependent hybrid, r²SCAN+rVV10, PBEsol and the LDA: 18 values are off by a mean 8%, 6%, 29%, 42% and 40%, or with signs −2.6%, 3.0%, −29%, −42% and −40% (mark 10%); 11 changes are off by 38%, 20%, 38%, 48% and 43% of their mean size (mark 50%); the sign is right in 10, 11, 10, 9 and 10 of 11 (mark 80%). That passes.", "Undoped rutile TiO₂ is much too soft here. Its permittivity in r²SCAN+rVV10 is about 270 along a and 440 along c, against a measured 90 and 167 at room temperature, and 115 and 251 at 4 K (Samara and Peercy). So it probably turns polar too readily with strain or dopants. In PBEsol even the stress-free crystal distorts, by its vibration at (½, ½, ¼), which the real one doesn't.", "A ferroelectric cell's permittivity is that of one frozen domain. So a dopant or strain that makes it more polar can lower it here, and yet raise it at room temperature, by bringing the Curie point nearer. No such permittivity has a check against measurements.", "A finer k-mesh moved a soft mode's force constant by up to 0.1 eV/Å² in rutile, anatase and SrTiO₃, which is about 3% of a permittivity of 100, and 30% of one of 1,000. Equivalent axes can differ by as much. Four cases were repeated whole on finer meshes, which moved their gaps by under 1%.", "In the first 63 repeats in Quantum ESPRESSO, with other potentials, PBEsol's 1/ε differed by a median 3%. Soft crystals differed more: KTaO₃'s permittivity was about 330 here and 2,500 there, and BaO's 109 and 75.", "A doped cell is one arrangement, and not an average over them. So the arrangement, and the cell's shape, can decide the sign of a change, and of a trend with the share.", "The learned potential slightly favours polar forms. Of the first 135 cells that were searched again from another seed, two ended lower, by 1 and 4 meV per formula unit. "], "doubts": ["Some of these results are doubtful; see the notes after them."], "static_permittivity_along_a_b_c": {"r²SCAN+rVV10": [29.2, 29.4, 41.0], "PBEsol": [30.1, 30.6, 42.1], "LDA": [29.8, 30.1, 39.5]}, "mean_static_permittivity": {"r²SCAN+rVV10": 33.2, "PBEsol": 34.3, "LDA": 33.1}, "principal_static_permittivities": {"r²SCAN+rVV10": [27.6, 30.6, 41.4], "PBEsol": [29.3, 31.0, 42.5], "LDA": [27.7, 32.2, 39.6]}, "optical_permittivity_along_a_b_c": {"PBEsol on the r²SCAN+rVV10 structure": [4.98, 5.18, 6.49], "PBEsol": [4.92, 5.09, 6.44], "LDA": [5.06, 5.25, 6.56]}, "along c (the most polarisable axis in PBEsol)": {"static_permittivity's_numerical_range": {"r²SCAN+rVV10": [40.3, 41.8], "PBEsol": [41.3, 42.9], "LDA": [38.9, 40.2]}, "permittivity_between_fields_of_±1_MV_per_cm": {"r²SCAN+rVV10": 40.8, "PBEsol": 41.9, "LDA": 39.5}, "polarisation_gained_in_each_field_uC_per_cm2": {"r²SCAN+rVV10": [3.47, 3.58], "PBEsol": [3.58, 3.67], "LDA": [3.37, 3.44]}, "energy_stored_in_each_field_J_per_cm3": {"r²SCAN+rVV10": [1.71, 1.79], "PBEsol": [1.76, 1.83], "LDA": [1.68, 1.72]}}, "soft_mode_along_a_b_c_per_cm": {"r²SCAN+rVV10": [138, 137, 304], "PBEsol": [134, 132, 166], "LDA": [137, 137, 170]}, "its_share_of_the_ions'_permittivity": {"r²SCAN+rVV10": [0.14, 0.12, 0.18], "PBEsol": [0.12, 0.14, 0.1], "LDA": [0.16, 0.11, 0.09]}, "the_cell's_lowest_and_highest_optical_vibration_per_cm": {"PBEsol": [111, 1271]}, "gap_eV": {"r²SCAN+rVV10": 2.72, "PBEsol": 2.35, "LDA": 2.32, "HSE06": 3.95, "dielectric-dependent hybrid": 4.03}, "dielectric-dependent_hybrid's_share_of_exact_exchange": 0.18, "space_group": {"r²SCAN+rVV10": "P1, with a polar distortion", "PBEsol": "P1, with a polar distortion", "LDA": "P1, with a polar distortion"}, "a_b_c_A": {"r²SCAN+rVV10": [4.646, 4.576, 2.933], "PBEsol": [4.675, 4.599, 2.922], "LDA": [4.606, 4.533, 2.905]}, "angles_deg": {"r²SCAN+rVV10": [90.0, 89.2, 90.4], "PBEsol": [90.1, 89.2, 90.7], "LDA": [90.0, 89.2, 90.4]}, "volume_per_formula_unit_A3": {"r²SCAN+rVV10": 31.17, "PBEsol": 31.41, "LDA": 30.32}, "mean_polar_shift_of_Ti_along_a_b_c_A": {"r²SCAN+rVV10": [-0.039, -0.016, -0.069], "PBEsol": [-0.039, -0.006, -0.073], "LDA": [-0.033, -0.016, -0.074]}, "polarisation_of_the_ions'_shifts_by_formal_charges_uC_per_cm2": {"r²SCAN+rVV10": 45.0, "PBEsol": 45.2, "LDA": 45.6}, "what_explains_them_in_r²SCAN+rVV10": {"by_element": {"Ti": {"mean_bond_A": 1.917, "shortest_bond_A": 1.761, "coordination": 5.1, "largest_shift_A": 0.41, "mean_PBEsol_born_charge_along_a_b_c_e": [4.75, 4.96, 6.72]}, "B": {"mean_bond_A": 1.38, "shortest_bond_A": 1.361, "coordination": 3.0, "largest_shift_A": 1.09, "mean_PBEsol_born_charge_along_a_b_c_e": [2.23, 3.13, 2.69]}, "O": {"largest_shift_A": 0.39, "mean_PBEsol_born_charge_along_a_b_c_e": [-2.2, -2.4, -3.05]}}, "framework's_bonds": {"ideal": 45, "lost": 4, "new": 0}, "cations_on_the_sites_beside_each_anion_vacancy": ["B B Ti"], "valence_edge": {"over_the_mean_potential_at_the_oxygen_cores_eV": 122.64, "elements'_shares": {"O": 0.97}}, "conduction_edge": {"over_the_mean_potential_at_the_oxygen_cores_eV": 125.36, "elements'_shares": {"Ti": 0.95, "O": 0.05}}}, "changes": {"from": "rutile TiO₂, stress-free", "1000 over the mean static permittivity": {"r²SCAN+rVV10": 27.0, "PBEsol": 27.1, "LDA": 26.1, "methods_agree_on_the_sign": "yes"}, "the permittivity between fields of ±1 MV/cm along the most polarisable axis": {"r²SCAN+rVV10": -263.2, "PBEsol": -373.1, "LDA": -232.5, "methods_agree_on_the_sign": "yes"}, "the gap, in eV": {"r²SCAN+rVV10": 0.51, "PBEsol": 0.48, "LDA": 0.48, "HSE06": 0.55, "dielectric-dependent hybrid": 1.03, "methods_agree_on_the_sign": "yes"}}, "r²SCAN+rVV10_structure": {"cell_A": [[4.629, 4.559, 0.032], [4.664, -4.593, 0.034], [-4.689, 0.018, -5.899]], "fractional_positions": {"Ti": "0.3760 0.8704 0.7450; 0.1081 0.5969 0.2350; 0.8953 0.4385 0.7425; 0.2794 0.2450 0.5276; 0.6108 0.1080 0.2452; 0.5189 0.5208 0.0232", "B": "0.9715 0.0738 0.1334; 0.6436 0.6240 0.4775", "O": "0.3979 0.1796 0.7559; 0.3843 0.5680 0.7468; 0.0870 0.7599 0.4916; 0.4612 0.7280 0.4799; 0.1040 0.3010 0.2335; 0.1060 0.9489 0.2317; 0.1995 0.5075 0.9916; 0.8371 0.6771 0.6839; 0.5690 0.2479 0.5076; 0.9579 0.2503 0.5110; 0.6228 0.4480 0.2730; 0.3269 0.0027 0.9875; 0.7312 0.0200 0.0151; 0.6285 0.8219 0.2273; 0.8081 0.4917 0.9842"}}, "notes_on_the_results": {"doubts": ["From one start PBEsol relaxed the rutile cell into another structure, 25 meV per formula unit lower.", "In r²SCAN+rVV10, PBEsol and the LDA the cell is polar, so its permittivity may be a frozen ferroelectric's, and far from that at room temperature."]}, "run_times": ["a search with the learned potential PET-MAD, 4 runs (23 atoms): 140 to 195 s each on 16 vCPUs (AMD EPYC).", "a search with the learned potential PET-MAD, 4 runs (23 atoms): 212 to 271 s each on 32 vCPUs (AMD EPYC).", "PBEsol relaxation in VASP, 25 runs (23 atoms): 61 to 1,236 s each on 16 vCPUs (AMD EPYC, Intel Xeon).", "PBEsol forces on displaced atoms in VASP, 15 runs (23 atoms): 648 to 1,356 s each on 16 vCPUs (AMD EPYC, Intel Xeon).", "r²SCAN+rVV10 relaxation in VASP, 4 runs (23 atoms): 262 to 943 s each on 16 vCPUs (AMD EPYC).", "PBEsol permittivity and Born charges by perturbation theory in VASP, 3 runs (23 atoms): 824 to 999 s each on 16 vCPUs (AMD EPYC).", "r²SCAN+rVV10 forces on displaced atoms in VASP, 12 runs (23 atoms): 575 to 1,165 s each on 16 vCPUs (AMD EPYC, Intel Xeon).", "r²SCAN+rVV10 relaxation under constant forces in VASP, 2 runs (23 atoms): 829 to 1,342 s each on 16 vCPUs (AMD EPYC, Intel Xeon).", "r²SCAN+rVV10 levels on a fine mesh in VASP (23 atoms): 325 s on 16 vCPUs (Intel Xeon).", "PBEsol relaxation under constant forces in VASP, 2 runs (23 atoms): 139 to 190 s each on 16 vCPUs (AMD EPYC, Intel Xeon).", "PBEsol levels on a fine mesh in VASP, 5 runs (23 atoms): 144 to 407 s each on 16 vCPUs (AMD EPYC, Intel Xeon).", "LDA relaxation in VASP, 4 runs (23 atoms): 61 to 393 s each on 16 vCPUs (AMD EPYC).", "LDA forces on displaced atoms in VASP, 8 runs (23 atoms): 86 to 875 s each on 16 vCPUs (AMD EPYC, Intel Xeon).", "LDA permittivity and Born charges by perturbation theory in VASP (23 atoms): 500 s on 16 vCPUs (Intel Xeon).", "LDA relaxation under constant forces in VASP, 2 runs (23 atoms): 183 to 190 s each on 16 vCPUs (AMD EPYC).", "LDA levels on a fine mesh in VASP (23 atoms): 273 s on 16 vCPUs (AMD EPYC).", "HSE06 single point in VASP, 4 runs (23 atoms): 457 to 911 s each on 32 vCPUs (AMD EPYC, Intel Xeon).", "dielectric-dependent hybrid single point in VASP (23 atoms): 333 s on 32 vCPUs (Intel Xeon).", "a relaxation with the learned potential PET-MAD, 2 runs (23 atoms): 37 to 39 s each on 8 vCPUs (Intel Xeon)."]}